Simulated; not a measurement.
{"formula": "Er2B2O5Cl2", "space_group": "Pbam", "property": "lattice thermal conductivity", "of": {"temperature_K": 300}, "method": {"name": "the phonons' Boltzmann equation with three-phonon, four-phonon and isotope scattering, and wave-like tunnelling between branches, on forces from r²SCAN", "program": "Our DFT code, phono3py 4.13 and FourPhonon 1.3, with our own scripts for the force constants", "known_error": "Our test against measurement left out runs that failed such a check."}, "notes": ["An element's sites are numbered in the order in which the structure lists them.", "Wavevectors q are in the reciprocal axes of the conventional cell.", "Our tests of these vibrations against measurement had no crystal with a partly filled 4f shell in the core.", "The remaining notes are on the crystal's structure and ground state.", "Er is calculated as trivalent, with its 4f electrons held in the core, so their moment and levels are left out. Its PAW file is pslibrary's, regenerated with an added f projector that was set by agreement with VASP.", "The gap in r²SCAN is usually too narrow, but the 4f levels that are left out, above all Pr's and Tb's, can really lie inside a wide gap, and make the real one narrower still."], "caution": "Some of these results are doubtful; see the notes after them.", "values": {"conductivity_W_per_m_K": null}, "structure": {"cell": {"a": 9.99, "b": 14.765, "c": 5.257}, "sites": [["Er", "4g", 0.0299, 0.1211, 0], ["Er", "4g", 0.07, 0.6087, 0], ["B", "4g", 0.1972, 0.2669, 0], ["B", "4g", 0.2446, 0.9342, 0], ["O", "4g", 0.0617, 0.2757, 0], ["O", "4g", 0.128, 0.4634, 0], ["O", "4g", 0.1335, 0.9876, 0], ["O", "4g", 0.2125, 0.84, 0], ["O", "4g", 0.2425, 0.1803, 0], ["Cl", "4h", 0.0097, 0.1309, 0.5], ["Cl", "4h", 0.0859, 0.6108, 0.5]], "relaxed_in": "r²SCAN", "starting_structure": "a measured one from the Crystallography Open Database"}, "ground_state": {"method": "r²SCAN", "program": "our DFT code", "energy_above_hull_meV_per_atom": 6, "magnetic_order_without_4f_moments": "none"}, "notes_on_the_results": {"notes": ["The conductivity isn't settled, since the mesh of phonons is too coarse for it.", "The solution itself came to 1.16 W/(m K), as a mean over directions. That and the figures below may be far off, and count as no values. The force constants were fitted to the forces in 36 randomly displaced supercells, with Born charges found by perturbation theory in our DFT code with r²SCAN.", "By direction, the solution came to 1.05 W/(m K) along a, 1.13 along b and 1.30 along c. These values by direction aren't settled, since the mesh of phonons is too coarse for them.", "The heat capacity is 1.65 MJ/(m³ K). In displacements as large as classical thermal motion's, the cubic forces are 14% of the harmonic ones. The strongest bonds set that figure, which says little of a loosely held atom. Over all the modes, most of which carry little heat, the phonons' widths are on average 7.3% of their frequencies, and would be 3.7% without four-phonon scattering. Four-phonon collisions make 25% of the scattering of those that carry the heat.", "Half of the heat is carried by phonons below 55 cm⁻¹, and nine tenths below 174, in a spectrum that reaches 1483 and whose widest gap runs from 885 to 1029. Half is carried by free paths of over 5.5 nm, in modes that hold 1.7% of the heat capacity. Half is carried by phonons that are faster than 2.7 km/s, and half by those that live longer than 2.1 ps. These medians follow whichever modes still carry the heat, so more scattering can raise them.", "By frequency, in steps of 50 cm⁻¹ from zero, the shares of the heat are 37, 34, 16, 5, 2 and 2%, with 4% above 300. By branch, counted from the lowest at each wavevector, the first 6 carry 18, 7, 2, 3, 9 and 3%, and the other 126 together 58%.", "These are the 8 modes with the largest shares of the heat on this mesh of 105 wavevectors, each with its number of equivalent wavevectors, its frequency, speed and lifetime, and their joint share: branch 1 at q = (1/5, 1/3, 1/7), ×8, 35 cm⁻¹, 2.7 km/s, 9.3 ps, 4.8%; branch 1 at q = (1/5, 0, 1/7), ×4, 26 cm⁻¹, 3.0 km/s, 13 ps, 4.6%; branch 1 at q = (0, 1/3, 1/7), ×4, 28 cm⁻¹, 3.2 km/s, 8.0 ps, 3.5%; branch 2 at q = (1/5, 0, 1/7), ×4, 41 cm⁻¹, 4.1 km/s, 4.7 ps, 3.2%; branch 19 at q = (1/5, 1/3, 3/7), ×8, 80 cm⁻¹, 5.1 km/s, 2.1 ps, 2.9%; branch 5 at q = (0, 1/3, 0), ×2, 27 cm⁻¹, 3.4 km/s, 10 ps, 2.8%; branch 2 at q = (0, 0, 1/7), ×2, 10 cm⁻¹, 1.3 km/s, 55 ps, 2.7%; branch 5 at q = (1/5, 0, 0), ×2, 24 cm⁻¹, 3.2 km/s, 11 ps, 2.0%. The modes nearest Γ also stand for the longer waves that the mesh misses, so their shares, and those of the lowest frequencies, depend on the mesh. The four-phonon rates are sampled at random, so the lifetime and share of a mode that is scattered mostly that way can be far off.", "It would be 36% higher without four-phonon scattering, 3% higher with one isotope of each element, and the same by relaxation times, which treat every collision as resisting the flow. Tunnelling between modes gives 27% of it, or 0.31 W/(m K), which is left out of the shares of the heat above. Our own correction for the longest sound waves, which phono3py's mesh samples poorly, gives 9% of the conductivity. In grains of 100 nm, whose walls scatter every phonon, it is 1.06 W/(m K), or 91% as much. That includes 0.31 W/(m K) of tunnelling, which was calculated again with the walls' scattering added to the modes' widths. Of the heat in those grains, tunnelling aside, half is carried below 58 cm⁻¹ and nine tenths below 185, and the lowest three branches carry 23%. Tunnelling isn't calculated again for the mean values without four-phonon scattering and with one isotope of each element, but is held at 0.31 W/(m K).", "By the fitted force constants, the lowest optical mode at Γ is 13 cm⁻¹, moving the atoms mostly along c, with 79% of its kinetic energy on Er (79% on Er2) and 13% on Cl (13% on Cl2); and the lowest mode of the waves that double the cell, at q = (0, 1/2, 0), is 10 cm⁻¹, moving the atoms mostly along c, with 75% of its kinetic energy on Er (63% on Er2 and 12% on Er1), 13% on Cl (11% on Cl2) and 10% on O. Under 40 cm⁻¹ the fit can be off by tens of cm⁻¹, and can hide a weak instability. A mode can be low because its atoms are heavy, so these shares needn't show which atom is held most loosely.", "At 300 K its phonons are strongly damped. Heat then also shifts their frequencies, which is left out, and can change the value by a third or more. The widths and the four-phonon share may be too high, and the conductivity too low, since the crystal has stiff bonds, with phonons up to 1483 cm⁻¹, and where such bonds swing, as in a molecular ion, this method can overstate four-phonon scattering. The 4f levels of Er, which scatter phonons and hold heat in a real crystal, are left out.", "A separate calculation of its harmonic spectrum, by frozen waves, found no imaginary mode at its own wavevectors."]}, "run_times": {"this_property": ["Drawing of randomly displaced supercells: 3 s on 4 vCPUs (AMD EPYC).", "Our DFT code, r²SCAN single point, 40 runs: from 14 s (220 atoms, 1 k-point) to 68 s (220 atoms, 2 k-points) on 16 vCPUs, summing to 19 min.", "Our DFT code, r²SCAN DFPT permittivity and Born charges with their ground state (44 atoms, 16 k-points): 4.2 min on 16 vCPUs (AMD EPYC).", "phono3py and FourPhonon, phonon Boltzmann transport with three-phonon scattering and randomly sampled four-phonon processes, after a fit of force constants to given forces (44 atoms, 105 three-phonon q-points): 11 min on 16 vCPUs (AMD EPYC).", "Together these used 9.3 vCPU-hours."]}}